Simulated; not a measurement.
{"material": "amorphous SiO₂/largely crystalline HfO₂ with an oxide layer of 50% Nd and 50% U, at 3.6×10¹⁴ cations/cm²", "family": "thinner and thicker dipole layers between amorphous silica and largely crystalline hafnia", "design": {"dopant": "U", "codopant": "Nd", "share": 50, "cations": 4}, "added_cations_1e14_per_cm2": {"Nd": 1.81, "U": 1.81}, "method": "Learned potentials made this structure. NEP89 quenched the two films, and PET-MAD relaxed them, and then, with every mass set to 25 u, melted the middle of the stack at 5000 K, held it at 3200 K for 4.5 ps, cooled it to 1400 K in 9 ps and then to 100 K, and relaxed it. r²SCAN in our DFT code at 500 eV (PAW, Γ point, dipole correction) then relaxed it for up to 12 steps, towards 0.12 eV/Å. Atoms tagged 0 stayed where the potentials put them, and those tagged 2 moved as one body. The undoped stacks' and crystalline oxides' values were calculated beforehand in our DFT code, with the same PAW files. A threshold shift is the vacuum step of a blank, which is the same stack with a layer of HfO₂, less this stack's. The learned potential is poor for open 4f shells, so it melted La in place of Nd, and only the DFT relaxation tells the two apart. There Nd is trivalent, with its 4f electrons held in the core, so their levels are left out of the gap. The blank's layer has as many cations as this one. What HSE06 adds to the blank is taken from a blank with eight. No cell was tested for whether bonds still join the silica to the hafnia.", "check_against_measurements": "At this dose the method failed its check. With La, Al and Y, mean shifts from the blank were 0.165 V off, where predicting no shift gives 0.166, though the three came out in the measured order. From the stack with no layer, which wasn't the check's zero, they were 0.05 V off. The measured values were interpolated or scaled from other doses, and the other elements and quantities are unchecked at this one. No measured shift was compared for Nd. No measured shift was compared for U.", "limits": "There is no silicon channel, gate metal or fixed charge, and the layer was put at the interface by hand. The potentials have no explicit long-range electrostatics. PET-MAD's energies favour large dipoles more than r²SCAN's do, so it probably exaggerates differences between layers. The slab's free faces can set its gap. The melt's height is fixed by an assumed volume for each oxide, which the added thickness mostly repeats.", "note": "This is one small glass. Its step scatters from glass to glass by 0.6 to 1.2 V, depending on the layer, so only the mean of many is a prediction. A state's shares are as our DFT code divides it among the atoms, and another division would give other shares.", "caution": "Some of these results are doubtful; see the notes after them.", "zero_of_the_shifts": "The blank only adds HfO₂ to HfO₂, which should shift nothing, yet its vacuum step lies 0.21 ± 0.05 V from that of the stack with no layer, for an unknown cause. So the zero of these shifts is unsure by about that much, and those from the blank were mostly more negative than the measured ones.", "threshold_shift_of_all_cells_V": {"mean": -0.228, "standard_error": 0.063, "cells": 125, "mean_from_the_stack_with_no_layer": -0.016}, "r2SCAN": {"vacuum_step_hafnia_less_silica_eV": -2.804, "slab_gap_eV": 1.512, "highest_filled_state_shares": {"O": 0.78, "Si": 0.01, "Hf": 0.01, "U": 0.2, "Nd": 0.0}, "lowest_empty_state_shares": {"O": 0.13, "Si": 0.0, "Hf": 0.01, "U": 0.86, "Nd": 0.0}, "threshold_shift_V": 1.342, "largest_force_left_eV_per_angstrom": 0.084, "dopants": {"Nd": {"effective_coordination_number": 4.72, "oxygen_bond_angstrom": 2.324, "share_of_its_oxygens_on_Si": 0.62, "share_of_its_oxygens_on_Hf": 0.5}, "U": {"effective_coordination_number": 4.15, "oxygen_bond_angstrom": 1.993, "share_of_its_oxygens_on_Si": 0.09, "share_of_its_oxygens_on_Hf": 0.73}}, "Si_O_Si_bridges": 43, "oxygens_on_one_Si": 10, "O_O_bonds": 0}, "structure_from_the_learned_potentials": {"cell_angstrom": [10.5, 10.5, 28.0], "elements": "O Si O Si O O Si Si O Si O Si O O O O Si O O O O Si Si O O O Si O O O O O Si O O O O Si O O O O Si O O Si Si Si O O O Si O O Si O O O O O O Si Si O O O O O Si Si Si Si O O O O O Hf O Hf O Hf O O O O Hf O O O Hf O O O Hf Hf O O O O O Hf O O O Hf O O O O O Hf Hf Hf Hf Hf Hf O O Hf O O O O Hf Hf O Hf O O Hf O Hf O O O O Hf Hf Hf O O O O O U O O Nd O O O Nd O O U O", "tags": "1100011110000011101010000110011010101000100101000000110010011111111111001212111211112212122112111112212212221221121221222122121222221111221212111111111111111", "positions_angstrom": [[0.315, 2.98, 16.704], [6.68, 1.06, 10.555], [5.775, 4.204, 5.475], [0.482, 7.724, 6.119], [7.397, 4.171, 7.485], [3.226, 3.916, 9.83], [4.58, 0.252, 12.608], [0.155, 1.619, 15.727], [6.823, 3.485, 12.401], [7.151, 4.893, 6.038], [1.87, 5.605, 8.354], [2.647, 4.184, 8.364], [4.549, 8.046, 6.376], [10.038, 4.964, 7.35], [6.844, 2.352, 9.561], [7.108, 5.092, 10.179], [6.391, 6.513, 9.812], [0.224, 9.252, 5.574], [7.553, 7.674, 9.661], [6.677, 8.81, 7.489], [5.268, 0.992, 11.322], [1.114, 0.074, 6.027], [10.056, 5.0, 5.719], [2.691, 8.866, 8.28], [0.391, 0.531, 7.395], [0.365, 6.832, 12.631], [2.553, 3.74, 11.278], [0.072, 7.45, 7.694], [1.223, 1.496, 5.246], [10.214, 5.94, 9.899], [5.108, 1.038, 13.927], [8.544, 4.627, 5.214], [2.379, 8.846, 9.862], [0.797, 4.043, 5.238], [3.458, 3.628, 12.563], [3.434, 2.932, 5.53], [6.796, 10.214, 9.682], [5.918, 7.465, 7.008], [4.088, 4.281, 7.629], [10.306, 6.548, 5.236], [2.913, 0.534, 12.529], [8.363, 1.619, 7.58], [0.286, 5.98, 8.375], [1.569, 5.013, 11.445], [2.669, 10.062, 6.08], [7.813, 4.32, 11.466], [9.507, 0.617, 8.202], [7.537, 9.067, 8.835], [5.611, 6.534, 8.3], [2.092, 7.518, 6.067], [8.942, 9.605, 8.307], [4.738, 3.371, 6.432], [7.95, 1.047, 11.615], [9.776, 1.228, 9.669], [7.131, 2.637, 7.97], [1.788, 3.089, 7.492], [9.133, 3.311, 11.182], [5.706, 2.26, 7.203], [6.842, 6.506, 6.07], [8.365, 5.559, 12.377], [3.793, 8.72, 10.583], [9.409, 1.692, 11.171], [4.401, 7.908, 11.854], [5.461, 6.901, 11.112], [3.32, 7.17, 12.814], [1.674, 10.23, 10.336], [7.391, 0.36, 17.133], [1.759, 2.353, 10.992], [1.629, 0.844, 11.513], [0.754, 6.356, 11.115], [1.808, 2.898, 5.854], [3.081, 8.616, 6.714], [10.429, 7.161, 15.148], [2.006, 9.168, 22.782], [2.184, 8.592, 15.178], [5.506, 9.166, 22.778], [5.517, 0.233, 19.001], [0.127, 6.91, 18.7], [7.494, 8.315, 17.091], [3.757, 2.768, 22.344], [2.032, 5.971, 18.999], [3.569, 1.843, 18.56], [3.727, 0.512, 16.998], [2.098, 5.178, 15.2], [3.759, 4.238, 20.953], [7.258, 4.237, 20.962], [5.53, 4.224, 17.112], [2.015, 6.725, 22.726], [8.968, 8.108, 19.089], [0.256, 4.241, 20.965], [7.256, 2.764, 22.348], [5.014, 9.188, 12.687], [5.474, 2.758, 18.599], [9.006, 6.724, 22.733], [3.936, 6.906, 18.692], [0.316, 1.823, 18.699], [8.968, 4.763, 15.094], [0.194, 5.522, 17.266], [0.458, 8.58, 17.587], [2.01, 3.917, 22.774], [7.26, 1.512, 20.762], [9.021, 9.515, 17.646], [3.764, 6.766, 20.767], [0.249, 1.515, 20.767], [3.32, 8.564, 17.754], [5.509, 5.355, 21.25], [0.254, 9.486, 20.968], [7.259, 6.764, 20.771], [1.891, 3.091, 18.82], [3.755, 9.486, 20.961], [9.004, 3.915, 22.782], [8.949, 4.374, 17.192], [2.071, 4.64, 17.151], [3.758, 8.017, 22.354], [1.83, 6.91, 14.178], [0.256, 8.02, 22.361], [9.006, 5.356, 21.258], [3.515, 3.168, 16.961], [5.508, 1.472, 22.714], [7.256, 8.017, 22.358], [3.755, 1.511, 20.762], [9.081, 2.919, 18.742], [7.258, 9.484, 20.963], [5.508, 6.722, 22.727], [1.994, 9.754, 16.695], [0.255, 2.768, 22.352], [7.222, 5.555, 17.096], [5.507, 0.1, 21.245], [0.258, 6.767, 20.776], [9.004, 9.168, 22.786], [2.005, 0.104, 21.25], [5.504, 3.914, 22.774], [7.27, 6.91, 18.626], [7.383, 3.029, 16.912], [3.911, 5.656, 17.149], [8.96, 5.588, 19.058], [2.005, 1.476, 22.718], [9.005, 0.104, 21.251], [7.332, 1.79, 18.563], [2.009, 5.357, 21.252], [5.456, 3.687, 15.239], [9.002, 1.473, 22.725], [1.942, 0.474, 19.009], [5.607, 8.084, 18.823], [10.47, 0.502, 17.008], [8.879, 6.536, 14.111], [1.621, 1.072, 15.314], [9.386, 1.68, 14.814], [7.195, 2.366, 14.272], [9.016, 0.372, 19.153], [5.567, 5.572, 19.131], [5.251, 8.886, 15.665], [3.456, 2.636, 14.517], [1.498, 7.602, 10.383], [0.08, 0.972, 12.096], [5.47, 9.628, 17.27], [8.272, 8.144, 13.56]]}, "structure_after_r2SCAN": {"cell_angstrom": [10.5, 10.5, 28.0], "elements": "O Si O Si O O Si Si O Si O Si O O O O Si O O O O Si Si O O O Si O O O O O Si O O O O Si O O O O Si O O Si Si Si O O O Si O O Si O O O O O O Si Si O O O O O Si Si Si Si O O O O O Hf O Hf O Hf O O O O Hf O O O Hf O O O Hf Hf O O O O O Hf O O O Hf O O O O O Hf Hf Hf Hf Hf Hf O O Hf O O O O Hf Hf O Hf O O Hf O Hf O O O O Hf Hf Hf O O O O O U O O Nd O O O Nd O O U O", "tags": "1100011110000011101010000110011010101000100101000000110010011111111111001212111211112212122112111112212212221221121221222122121222221111221212111111111111111", "positions_angstrom": [[0.285, 3.29, 16.473], [6.696, 1.074, 10.546], [5.775, 4.204, 5.475], [0.482, 7.724, 6.119], [7.397, 4.171, 7.485], [3.21, 3.924, 9.834], [4.606, 0.299, 12.584], [0.106, 1.945, 15.489], [6.856, 3.622, 12.359], [7.151, 4.893, 6.038], [1.87, 5.605, 8.354], [2.647, 4.184, 8.364], [4.549, 8.046, 6.376], [10.038, 4.964, 7.35], [6.858, 2.364, 9.562], [7.103, 5.1, 10.117], [6.392, 6.526, 9.79], [0.224, 9.252, 5.574], [7.559, 7.677, 9.662], [6.677, 8.81, 7.489], [5.274, 1.043, 11.301], [1.114, 0.074, 6.027], [10.056, 5.0, 5.719], [2.691, 8.866, 8.28], [0.391, 0.531, 7.395], [0.311, 6.963, 12.539], [2.542, 3.798, 11.283], [0.072, 7.45, 7.694], [1.223, 1.496, 5.246], [10.21, 5.962, 9.891], [5.151, 1.094, 13.907], [8.544, 4.627, 5.214], [2.401, 8.89, 9.848], [0.797, 4.043, 5.238], [3.479, 3.7, 12.54], [3.434, 2.932, 5.53], [6.812, 10.214, 9.704], [5.918, 7.465, 7.008], [4.088, 4.281, 7.629], [10.306, 6.548, 5.236], [2.944, 0.589, 12.533], [8.363, 1.619, 7.58], [0.286, 5.98, 8.375], [1.562, 5.075, 11.465], [2.669, 10.062, 6.08], [7.863, 4.371, 11.383], [9.507, 0.617, 8.202], [7.537, 9.067, 8.835], [5.611, 6.534, 8.3], [2.092, 7.518, 6.067], [8.942, 9.605, 8.307], [4.738, 3.371, 6.432], [7.94, 1.1, 11.638], [9.771, 1.218, 9.678], [7.131, 2.637, 7.97], [1.788, 3.089, 7.492], [9.158, 3.329, 11.14], [5.706, 2.26, 7.203], [6.842, 6.506, 6.07], [8.464, 5.664, 12.192], [3.836, 8.8, 10.54], [9.413, 1.703, 11.173], [4.426, 7.98, 11.802], [5.467, 6.928, 11.103], [3.294, 7.308, 12.751], [1.702, 10.271, 10.347], [7.307, 0.703, 16.847], [1.73, 2.409, 11.048], [1.636, 0.883, 11.519], [0.762, 6.404, 11.064], [1.808, 2.898, 5.854], [3.081, 8.616, 6.714], [10.3, 7.503, 14.954], [1.94, 9.541, 22.522], [2.102, 8.911, 14.997], [5.44, 9.539, 22.518], [5.451, 0.63, 18.742], [0.059, 7.243, 18.443], [7.411, 8.669, 16.838], [3.691, 3.141, 22.084], [1.974, 6.331, 18.754], [3.538, 2.164, 18.312], [3.699, 0.847, 16.712], [1.998, 5.492, 15.029], [3.693, 4.611, 20.693], [7.192, 4.61, 20.702], [5.466, 4.551, 16.838], [1.949, 7.098, 22.467], [8.893, 8.45, 18.825], [0.19, 4.614, 20.706], [7.19, 3.137, 22.089], [5.057, 9.24, 12.657], [5.421, 3.133, 18.357], [8.94, 7.097, 22.474], [3.87, 7.25, 18.433], [0.26, 2.183, 18.441], [8.921, 5.056, 14.908], [0.134, 5.824, 17.065], [0.395, 8.923, 17.368], [1.944, 4.289, 22.514], [7.194, 1.884, 20.503], [8.961, 9.847, 17.394], [3.699, 7.139, 20.508], [0.183, 1.888, 20.508], [3.266, 8.931, 17.54], [5.443, 5.728, 20.99], [0.188, 9.859, 20.708], [7.193, 7.137, 20.512], [1.843, 3.419, 18.61], [3.689, 9.859, 20.702], [8.938, 4.288, 22.522], [8.881, 4.712, 16.934], [2.016, 4.955, 16.929], [3.692, 8.39, 22.095], [1.746, 7.193, 14.043], [0.19, 8.392, 22.102], [8.94, 5.729, 20.998], [3.447, 3.478, 16.726], [5.442, 1.845, 22.454], [7.191, 8.389, 22.098], [3.689, 1.884, 20.502], [9.027, 3.255, 18.506], [7.193, 9.856, 20.704], [5.442, 7.095, 22.468], [1.919, 10.089, 16.481], [0.189, 3.141, 22.092], [7.143, 5.892, 16.839], [5.441, 0.473, 20.985], [0.192, 7.14, 20.516], [8.938, 9.54, 22.526], [1.939, 0.476, 20.991], [5.438, 4.287, 22.515], [7.197, 7.252, 18.366], [7.343, 3.346, 16.672], [3.865, 5.982, 16.906], [8.878, 5.946, 18.813], [1.939, 1.849, 22.459], [8.939, 0.476, 20.992], [7.265, 2.124, 18.306], [1.944, 5.73, 20.992], [5.415, 3.866, 15.041], [8.937, 1.846, 22.465], [1.887, 0.809, 18.74], [5.542, 8.458, 18.572], [10.397, 0.833, 16.761], [8.8, 6.796, 13.863], [1.568, 1.379, 15.092], [9.351, 2.002, 14.566], [7.138, 2.502, 14.188], [8.935, 0.707, 18.892], [5.506, 5.952, 18.89], [5.116, 9.018, 15.514], [3.502, 2.664, 14.433], [1.539, 7.631, 10.358], [0.082, 0.967, 12.094], [5.412, 9.945, 17.005], [8.232, 8.383, 13.223]]}, "notes_on_the_results": {"known_limit": "Where our DFT code holds a lanthanide's 4f shell in the core, it uses pslibrary's PAW files with an added f projector. That projector was set by agreement with VASP, so a repeat in VASP isn't wholly independent. "}, "run_times": ["melt and quench of 2 cells with the learned potential PET-MAD, 64 runs (157 atoms): 1,991 to 5,179 s each on 4 vCPUs (AMD EPYC, Intel Xeon).", "r²SCAN relaxation in our DFT code, 126 runs (157 atoms): 367 to 2,082 s each on 16 vCPUs (AMD EPYC, Intel Xeon).", "HSE06 single point in our DFT code, 4 runs (157 atoms): 545 to 947 s each on 16 vCPUs (AMD EPYC)."]}